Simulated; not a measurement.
{"formula": "SmPO4", "space_group": "P2_1/c", "property": "the electronic and static permittivities, Born charges and optical vibrations at Γ", "method": {"name": "the dielectric response, starting from the crystal as relaxed in r²SCAN+D3", "program": "our DFT code", "run_in": "r²SCAN+D3", "as_run": ["Our DFT code calculated the response to a field and the vibrations at Γ by perturbation theory in r²SCAN+D3, for the relaxed crystal."], "by_quantity": ["birefringence: r²SCAN+D3, of the electrons alone, at long wavelengths; in size", "refractive index: r²SCAN+D3, of the electrons alone, at long wavelengths"], "in_general": "Perturbation theory gives the electronic permittivity and, except in most magnets, the Born charges. Where it can't take the ground state's functional, another stands in. Harmonic vibrations give the ions' part. Against measurements, r²SCAN's electronic permittivity was typically 5% off (HSE06's 2%), at worst 31% high or 66% low, and the top frequency 3%. Across 120 crystals, r²SCAN's static permittivity was typically 4% off below 20, and 21% above. Our DFT code gives the electrons' response and force constants. A repeat uses VASP. Our own scripts take slopes where runs give only forces or Berry phases, impose symmetry and sum rules, find the modes, and apply Gonze and Lee's formulas.", "caveats": ["Our PAW files hold the 4f electrons of Sm in the core, as those of a trivalent ion, so its 4f moments and levels are left out unless a method treats that shell by name."]}, "notes": ["Our DFT code calculated the response to a field and the vibrations at Γ by perturbation theory in r²SCAN+D3, for the relaxed crystal."], "values": {"electronic_permittivity": 3.32, "static_permittivity": 10.8, "refractive_index": 1.822, "birefringence": 0.066, "lowest_optical_vibration_at_Γ_in_cm⁻¹": 87, "highest_vibration_at_Γ_without_the_longitudinal_shift_in_cm⁻¹": 1110, "highest_vibration_at_Γ_with_the_longitudinal_shift_in_cm⁻¹": 1188}, "structure": {"cell": {"a": 6.332, "b": 6.875, "c": 8.027, "beta": 126.2}, "sites": [["Sm", "4e", 0.1826, 0.1561, 0.2814], ["P", "4e", 0.3113, 0.6619, 0.1977], ["O", "4e", 0.1183, 0.6649, 0.6174], ["O", "4e", 0.1891, 0.5033, 0.2509], ["O", "4e", 0.3391, 0.6034, 0.0267], ["O", "4e", 0.4078, 0.2113, 0.1216]], "relaxed_in": "r²SCAN+D3", "starting_structure": "a measured one from the Crystallography Open Database"}, "notes_on_the_results": {"notes": ["Electronic permittivity ε∞, with the ions held: 3.24 along b, and from 3.24 to 3.48 in the plane of a and c, with a mean of 3.32. Well below the gap and above the vibrations, the mean gives a refractive index of 1.822, and the birefringence is 0.066.", "Born charges in e, as means over directions: Sm +4.07, P +3.60 (principal values +3.29, +3.39 and +4.12), O1 −1.94 (principal values −2.56, −1.76 and −1.50), O2 −1.93 (principal values −2.80, −1.90 and −1.08), O3 −1.92 (principal values −2.68, −1.83 and −1.25), O4 −1.88 (principal values −2.65, −1.94 and −1.06).", "Static permittivity, with the ions free and the cell held: 9.53 along b, and from 10.1 to 12.7 in the plane of a and c, with a mean of 10.8. Of the 7.46 that the ions add to the mean, 1.20 comes from the vibration at 211 cm⁻¹ (kinetic energy 61% O and 33% Sm), 1.14 from that at 190 cm⁻¹ (63% O and 28% Sm) and 1.08 from that at 169 cm⁻¹ (67% O and 23% Sm). The lowest vibration that adds 0.1 or more is at 94 cm⁻¹ (84% Sm and 12% O), and adds 0.12. The polar vibrations' mean frequency, weighted by what each adds and taken over inverse squares, is 186 cm⁻¹.", "Optical vibrations at Γ, without the longitudinal shift, run from 87 to 1110 cm⁻¹, and number 69. The lowest one's kinetic energy is 74% Sm and 22% O, and the highest one's 59% O and 41% P. With the field that a long polar wave brings, the highest frequency in any direction is 1188 cm⁻¹."]}, "run_times": {"this_calculation": ["Our DFT code, r²SCAN+D3 DFPT Γ-point phonons, permittivity and Born charges with their ground state (24 atoms, 36 k-points): 6.6 min on 16 vCPUs (AMD EPYC)."]}}